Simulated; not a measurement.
{"formula": "CaSO3", "space_group": "P2_1/c", "property": "relaxed structure and formation energy", "method": {"name": "r²SCAN", "program": "dft", "known_error": "On oxides and halides in our tests, it missed measured formation enthalpies by 0.07 eV per atom and volumes by 1% on average. Its competing phases and elements may have used one too. Put on one zero, their energies agreed within 0.13 meV per atom in nine of ten, but about one magnetic run in fifty ended in another state."}, "notes": ["A learned potential took the relaxation's first steps, and DFT finished it. No distortion of lower symmetry was looked for, except any that an order of spins or orbitals brings, so the crystal may be unstable against one.", "The hull is built from a list of measured and predicted phases of these elements, in the same method. Most of those were relaxed by a learned potential and then loosely by DFT, which in a few left the potential's cell as it was.", "A label such as O1 counts that element's sites, in the structure's order.", "The formation energy is relative to fcc Ca, orthorhombic S₈ and O₂ molecules.", "Our list of phases has no other structure of this formula, so none was compared.", "The gap in r²SCAN is typically 20 to 30% too narrow, by our tests."], "values": {"formation_energy_eV_per_atom": -2.314, "energy_above_hull_meV_per_atom": 85, "cohesive_energy_eV_per_atom": 5.03, "band_gap_eV": 5.34, "gap_is_direct": false, "least_direct_gap_eV": 5.43, "density_g_per_cm3": 3.05, "volume_Å3_per_atom": 13.08, "magnetic_order": "none", "dimensions_of_bonding": 3, "is_polar": false, "nearest_neighbours_Å": {"S–O": 1.52, "Ca–O": 2.35}, "neighbours": {"Ca": "7 O at 2.35 to 2.58 Å and 2 S at 3.11 and 3.22 Å [1 more O at 3.28 Å]", "S": "3 O (1 at 1.52, 1 at 1.53 and 1 at 1.56 Å) and 2 Ca at 3.11 and 3.22 Å", "O1": "1 S at 1.56 Å and 3 Ca (1 at 2.46, 1 at 2.48 and 1 at 2.58 Å)", "O2": "1 S at 1.52 Å and 2 Ca at 2.35 and 2.40 Å", "O3": "1 S at 1.53 Å and 2 Ca at 2.40 and 2.42 Å"}, "shortest_distances_of_other_pairs_Å": {"Ca–Ca": 3.79}, "lowest_mixture_of_other_formulas": [{"formula": "CaSO4", "space_group": "Cmcm", "share_of_atoms": 0.9, "formation_energy_eV_per_atom": -2.392, "structure_is_from": "the Materials Project"}, {"formula": "CaS", "space_group": "Fm-3m", "share_of_atoms": 0.1, "formation_energy_eV_per_atom": -2.461, "structure_is_from": "the Materials Project"}], "energy_above_that_mixture_meV_per_atom": 85}, "measured": ["Measured on CaSO3 (phase not stated): formation enthalpy -1156 kJ/mol (298 K).", "Measured on CaSO3 (phase not stated): formation enthalpy -1159.4 kJ/mol, or -2.4033 eV/atom (298 K)."], "structure": {"cell": {"a": 6.21, "b": 6.678, "c": 7.977, "beta": 127.73}, "sites": [["Ca", "4e", 0.165, 0.1425, 0.3781], ["S", "4e", 0.3411, 0.665, 0.5967], ["O", "4e", 0.0991, 0.685, 0.9876], ["O", "4e", 0.2158, 0.0105, 0.9424], ["O", "4e", 0.383, 0.5957, 0.7973]], "relaxed_in": "r²SCAN", "before_relaxation": {"source": "a guess, made by putting other elements into another crystal's structure, and relaxing or resizing it with learned potentials", "space_group": "P2_1/c", "cell": {"a": 6.248, "b": 6.652, "c": 7.963, "beta": 127.12}, "sites": [["Ca", "4e", 0.1657, 0.1389, 0.3781], ["S", "4e", 0.3388, 0.6617, 0.5942], ["O", "4e", 0.1019, 0.686, 0.9895], ["O", "4e", 0.2096, 0.0151, 0.9415], ["O", "4e", 0.3853, 0.5944, 0.7977]]}}, "notes_on_the_results": {"notes": ["Through its 7 O, Ca shares edges with 4 Ca and 1 S, and corners with 2 Ca and 5 S. Through its 3 O, S shares an edge with 1 Ca, and corners with 5 Ca.", "The relaxed crystal is itself among the listed phases, one built by analogy with a form of CaSeO₃.", "No moments survive from a start with parallel spins.", "The band gap is indirect, from the zone-boundary point k = (0.5, 0.5, −0.5) to Γ. The least direct gap lies at a point near k = (0.41, 0.02, −0.68). Here k is in the reciprocal axes of the conventional cell."]}, "run_times": {"relaxation_and_ground_state": ["The learned potential PET-MAD, first guess at the structure, which DFT may not use (20 atoms): 12 s on 4 vCPUs (AMD EPYC).", "r²SCAN single point (20 atoms, 36 k-points, spin-polarised): 14 s on 4 vCPUs (AMD EPYC).", "r²SCAN single point (20 atoms, 150 k-points): 14 s on 16 vCPUs (AMD EPYC).", "r²SCAN relaxation (20 atoms, 36 k-points, 6 steps): 9 s on 16 vCPUs (AMD EPYC).", "r²SCAN single point with band energies, 3 runs (20 atoms, 36 k-points): from 10 s (bands at 34 k-points) to 16 s (bands at 103 k-points) on 16 vCPUs (AMD EPYC), summing to 38 s.", "Together these used 18 vCPU-minutes."]}}